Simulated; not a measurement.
{"formula": "MnPd2Au2", "space_group": "C2/m", "property": "relaxed structure and formation energy", "method": {"name": "r²SCAN", "program": "dft", "known_error": "On magnetic metals in our tests, it missed measured formation enthalpies by 0.08 eV per atom and volumes by 2% on average. Its competing phases and elements may have used any of our builds. Put on one zero, their energies agreed within 0.13 meV per atom in nine of ten, but about one magnetic run in fifty ended in another state."}, "notes": ["A learned potential took the relaxation's first steps, and DFT finished it. No distortion of lower symmetry was looked for, except any that an order of spins or orbitals brings, so the crystal may be unstable against one.", "The values with spin–orbit coupling rest on a further run, with no atom moved and the spins started along c. All the others leave it out.", "The hull is built from a list of measured and predicted phases of these elements, in the same method. Most of those were relaxed by a learned potential and then loosely by DFT, which in a few left the potential's cell as it was.", "In our tests the cohesive energies of 22 transition metals missed by 0.4 eV per atom on average, and a compound carries its elements' errors in proportion.", "The states at the Fermi level are averaged over about 0.1 eV.", "A label such as Pd1 counts that element's sites, in the structure's order.", "The formation energy is relative to antiferromagnetic δ-Mn (lower in r²SCAN than its usual form), fcc Pd (ferromagnetic in r²SCAN, unlike the real metal; the moments lower that metal by about 10 meV per Pd atom) and fcc Au.", "Our list of phases has no other structure of this formula, so none was compared.", "r²SCAN can give a metal moments that are too large, or that the real one lacks, and can choose the wrong order."], "values": {"formation_energy_eV_per_atom": -0.312, "energy_above_hull_meV_per_atom": 30, "cohesive_energy_eV_per_atom": 3.97, "band_gap_eV": 0.0, "states_at_fermi_level_per_eV_per_atom": 0.33, "unenhanced_sommerfeld_coefficient_mJ_per_K2_per_mol_of_atoms": 0.77, "density_g_per_cm3": 13.78, "volume_Å3_per_atom": 15.95, "magnetic_order": "antiferromagnetic", "kind_of_order_is_decided_in_this_method": true, "net_moment_μB_per_formula_unit": 0.0, "formation_energy_with_spin_orbit_eV_per_atom": -0.319, "band_gap_with_spin_orbit_eV": 0.0, "states_at_fermi_level_with_spin_orbit_per_eV_per_atom": 0.34, "dimensions_of_bonding": 3, "is_polar": false, "nearest_neighbours_Å": {"Mn–Pd": 2.77, "Pd–Au": 2.79, "Au–Au": 2.81}, "neighbours": {"Mn": "6 Pd at 2.77 to 2.86 Å and 6 Au at 2.80 to 2.88 Å [cuboctahedron]", "Pd1": "3 Mn (2 at 2.77 and 1 at 2.83 Å), 5 Au (1 at 2.79, 2 at 2.82 and 2 at 2.83 Å) and 4 Pd (1 at 2.81, 2 at 2.83 and 1 at 2.84 Å) [cuboctahedron]", "Pd2": "3 Mn (2 at 2.81 and 1 at 2.86 Å), 2 Pd at 2.81 and 2.89 Å and 7 Au (2 at 2.82, 3 at 2.83 and 2 at 2.84 Å) [cuboctahedron]", "Au1": "7 Pd (1 at 2.79, 4 at 2.82 and 2 at 2.83 Å), 3 Mn (1 at 2.80 and 2 at 2.81 Å) and 2 Au at 2.84 and 2.86 Å [cuboctahedron]", "Au2": "4 Au (2 at 2.81 and 2 at 2.84 Å), 5 Pd (3 at 2.83 and 2 at 2.84 Å) and 3 Mn (2 at 2.86 and 1 at 2.88 Å) [cuboctahedron]"}, "shortest_distances_of_other_pairs_Å": {"Mn–Mn": 3.97}, "lowest_mixture_of_other_formulas": [{"formula": "Mn2Pd3Au3", "space_group": "Cmmm", "share_of_atoms": 0.61, "formation_energy_eV_per_atom": -0.396, "structure_is_from": "our own calculations"}, {"formula": "MnPd3Au2", "space_group": "Cmmm", "share_of_atoms": 0.286, "formation_energy_eV_per_atom": -0.315, "structure_is_by_analogy": true}, {"formula": "Pd3Au8", "space_group": "C2/m", "share_of_atoms": 0.105, "formation_energy_eV_per_atom": -0.099, "structure_is_from": "Alexandria"}], "energy_above_that_mixture_meV_per_atom": 30}, "structure": {"cell": {"a": 8.941, "b": 3.967, "c": 8.992, "beta": 90.35}, "sites": [["Mn", "4i", 0.2456, 0, 0.2449], ["Pd", "4i", 0.3498, 0, 0.9482], ["Pd", "4i", 0.4503, 0, 0.6527], ["Au", "4i", 0.0532, 0, 0.8506], ["Au", "4i", 0.1508, 0, 0.5503]], "relaxed_in": "r²SCAN", "before_relaxation": {"source": "a calculated one from the Alexandria database", "space_group": "C2/m", "cell": {"a": 9.028, "b": 3.981, "c": 9.082, "beta": 90.2}, "sites": [["Mn", "4i", 0.2452, 0, 0.2444], ["Pd", "4i", 0.3492, 0, 0.9484], ["Pd", "4i", 0.4493, 0, 0.6529], ["Au", "4i", 0.053, 0, 0.8502], ["Au", "4i", 0.1507, 0, 0.5509]]}}, "run_times": {"relaxation_and_ground_state": ["The learned potential PET-OMat, first guess at the structure, which DFT may not use (10 atoms): 10 s on 4 vCPUs (AMD EPYC).", "r²SCAN single point (10 atoms, 72 k-points, spin-polarised): 16 s on 4 vCPUs (AMD EPYC).", "r²SCAN single point, 15 runs (spin-polarised): from 12 s (10 atoms, 192 k-points, light settings) to 46 s (20 atoms, 320 k-points) on 16 vCPUs (AMD EPYC), summing to 6.5 min.", "r²SCAN relaxation, 3 runs (spin-polarised, 4 steps): from 27 s (10 atoms, 240 k-points) to 63 s (20 atoms, 320 k-points) on 16 vCPUs (AMD EPYC), summing to 2.0 min.", "r²SCAN single point with band energies (20 atoms, 320 k-points, bands at 188 k-points, spin-polarised): 96 s on 16 vCPUs (AMD EPYC).", "r²SCAN single point with density of states (20 atoms, 72 k-points, 576-point k-mesh for the density of states, spin-polarised): 57 s on 16 vCPUs (AMD EPYC).", "r²SCAN+SOC single point with density of states (20 atoms, 72 k-points, 576-point k-mesh for the density of states): 3.5 min on 16 vCPUs (AMD EPYC).", "Together these used 3.9 vCPU-hours."]}}